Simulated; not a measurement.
{"formula": "La2As4O9", "space_group": "P-1", "property": "point defect", "of": {"defect": "O vacancy", "site": ["O", "2i", 0.1456, 0.6038, 0.6434]}, "method": {"name": "HSE06 supercell at one k-point, with the atoms held where r²SCAN left them after a search in PBEsol, and corrected for its size", "program": "VASP 6.6.1, with our DFT code for the band gap and the permittivities, and pydefect 0.10.1 for the correction", "known_error": "Seven anion vacancies' levels were 0.5 eV from measured ones on average."}, "notes": ["Only the nearest neighbours are listed, so longer bonds may be left out.", "The remaining notes are on the crystal's structure and ground state.", "The gap in r²SCAN is typically 20 to 30% too narrow, by our tests."], "caution": "Some of these results are doubtful; see the notes after them.", "structure": {"cell": {"a": 7.022, "b": 7.819, "c": 9.796, "alpha": 96.16, "beta": 104.29, "gamma": 104.54}, "sites": [["La", "2i", 0.2165, 0.0326, 0.4014], ["La", "2i", 0.2465, 0.557, 0.3801], ["As", "2i", 0.1723, 0.2794, 0.0606], ["As", "2i", 0.2548, 0.4228, 0.7125], ["As", "2i", 0.3083, 0.8464, 0.7041], ["As", "2i", 0.3177, 0.7373, 0.0811], ["O", "2i", 0.0104, 0.279, 0.6725], ["O", "2i", 0.1028, 0.8073, -0.0117], ["O", "2i", 0.1273, 0.9484, 0.6279], ["O", "2i", 0.1456, 0.6038, 0.6434], ["O", "2i", 0.1816, 0.5162, 0.1109], ["O", "2i", 0.2227, 0.253, 0.2385], ["O", "2i", 0.3424, 0.369, 0.5624], ["O", "2i", 0.3569, 0.8329, 0.2565], ["O", "2i", 0.4087, 0.8344, 0.5539]], "relaxed_in": "r²SCAN", "starting_structure": "a guess, made by putting other elements into another crystal's structure, and relaxing or resizing it with learned potentials"}, "values": {"host_band_gap_eV": 4.66, "stable_charges": [2, 0, -1, -2], "further_charges_may_be_stable": true, "transition_levels": [{"charges": "+2/0", "above_valence_band_eV": 2.27, "below_conduction_band_eV": 2.39}, {"charges": "0/-1", "above_valence_band_eV": 3.65, "below_conduction_band_eV": 1.01}, {"charges": "-1/-2", "above_valence_band_eV": 3.74, "below_conduction_band_eV": 0.92}]}, "ground_state": {"method": "r²SCAN", "program": "our DFT code", "energy_above_hull_meV_per_atom": 4, "magnetic_order": "none"}, "notes_on_the_results": {"notes": ["Charges from +2 to −2 were calculated, in a supercell of 90 atoms whose images lie 11.3 Å apart. There, at one mean-value k-point, away from Γ, VASP relaxed 17 defect structures with PBEsol, and then, with r²SCAN, the best at each charge that the defect held. A relaxation stops, often at its first step in the second functional, once it is predicted to gain under 4 meV more in the first or 8 meV in the second, and that gain is counted. One that runs out of steps may have up to 50 meV left. The size correction (after Kumagai and Oba) uses a static permittivity taken as 10.0 to 16.6 by axis. In our DFT code's perturbation theory with r²SCAN a polar vibration is too near zero in frequency to fix the permittivity, and that vibration is taken as real and very soft. Of three sites it is on the one that is lowest at a charge of +2, by 0.81 and 1.04 eV in PBEsol. Its other charges were started only there, and on another site its levels may differ. Of the nine sites that O has, only three were calculated.", "VASP then ran HSE06 on five of the defect's structures and on the perfect cell, with the atoms held. Those are the states that were stable in r²SCAN or might become so, and the hybrid hasn't tested any other charge. The valence-band top is the perfect cell's highest level, moved by r²SCAN's step from its k-point to the true top, and the gap of 4.7 eV is HSE06's by our DFT code.", "As the Fermi level rises through the gap, the defect's charge goes from +2 to 0, then −1, then −2. (+2/0) lies 2.27 eV above the valence-band top and 2.39 eV below the conduction-band bottom. It takes more than one electron at once, but there the charge +1 lies 0.09 eV higher, so near that a negative U isn't shown. (0/−1) lies 3.65 eV above the valence-band top and 1.01 eV below the conduction-band bottom. (−1/−2) lies 3.74 eV above the valence-band top and 0.92 eV below the conduction-band bottom.", "Counting from the valence-band top, the study from r²SCAN's energies, in the same gap, has (+2/0) at 2.11 eV; (0/−1) at 3.54 eV; (−1/−2) at 3.65 eV.", "At a charge of +2, one As atom nearby moves 1.1 Å away from the site, and then has 3 O at 1.72 to 2.03 Å. At a charge of 0, its 2 nearest As (at first 1.89 Å away) move about 0.15 Å inwards. At a charge of −1, with one unpaired electron and 65% of the atoms' spin on two As, its 2 nearest As (at first 1.89 Å away) move by up to 0.1 Å outwards and 0.3 Å inwards. At a charge of −2, one O atom nearby moves 1.0 Å, and then has 2 As at 1.81 Å, while one other O atom moves 0.8 Å away from the site.", "The charge −1 is stable by only 0.05 eV, which is within this method's error, so it may not be stable at all. HSE06 often makes so wide a gap too narrow, by a few tenths of an eV or, in the widest, by over 2 eV, so levels may lie further from one edge or both than is given, and one just inside the true gap may be missed.", "The remaining notes are on the crystal's structure and ground state.", "Learned potentials relaxed some other structures of this formula and put them higher, and DFT didn't calculate them, so one may still be lower."]}, "run_times": {"this_property": ["Our DFT code, r²SCAN single point (30 atoms, 24 k-points): 8 s on 16 vCPUs (AMD EPYC).", "Our DFT code, HSE06 single point with band energies (30 atoms, 12 k-points, bands at 3 k-points): 4.8 min on 16 vCPUs (AMD EPYC).", "Our DFT code, r²SCAN single point with band energies (30 atoms, 48 k-points, bands at 4 k-points): 14 s on 16 vCPUs (AMD EPYC).", "Our DFT code, r²SCAN DFPT Γ-point phonons, permittivity and Born charges with their ground state (30 atoms, 24 k-points, further k-points of its own for the field's response): 1.9 min on 16 vCPUs (AMD EPYC).", "pydefect, finite-size charge corrections, 20 runs: 2 to 4 s each on 4 vCPUs, summing to 46 s.", "Its runs, timed or not, include those on the perfect crystal, and the semilocal search for the defect's structures."]}}